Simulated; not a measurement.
{"formula": "Na2AgOsCl8", "space_group": "P2/m", "property": "relaxed structure and formation energy", "method": {"name": "r²SCAN+rVV10", "program": "dft"}, "notes": ["A learned potential took the relaxation's first steps, and DFT finished it. No distortion of lower symmetry was looked for, except any that an order of spins or orbitals brings, so the crystal may be unstable against one.", "The values with spin–orbit coupling rest on a further run, with no atom moved and the spins started along c. All the others leave it out.", "The hull is built from a list of measured and predicted phases of these elements, in the same method. Most of those were relaxed by a learned potential and then loosely by DFT, which in a few left the potential's cell as it was.", "In our tests the cohesive energies of 22 transition metals missed by 0.4 eV per atom on average, and a compound carries its elements' errors in proportion.", "A label such as Cl1 counts that element's sites, in the structure's order.", "The formation energy is relative to bcc Na, fcc Ag, hcp Os and Cl₂ molecules.", "Our list of phases has no other structure of this formula, so none was compared.", "Its gap is called direct or indirect in the zone of the magnetic cell, which is twice as large as the crystal's primitive cell and folds its bands.", "Its two gaps alone don't show whether spin–orbit coupling has inverted the bands.", "Without a U, the gap in r²SCAN+rVV10 of a compound with moments on an open d shell can be several times too narrow.", "The magnetic orders were compared without spin–orbit coupling, which is strong on Os, and can change which is lowest.", "r²SCAN+rVV10 can choose the wrong magnetic order, or give one to a crystal that really has none."], "values": {"formation_energy_eV_per_atom": -1.134, "energy_above_hull_meV_per_atom": 52, "cohesive_energy_eV_per_atom": 3.18, "band_gap_eV": 0.14, "gap_is_direct": false, "least_direct_gap_eV": 0.18, "density_g_per_cm3": 3.58, "volume_Å3_per_atom": 24.23, "magnetic_order": "antiferromagnetic", "kind_of_order_is_decided_in_this_method": true, "net_moment_μB_per_formula_unit": 0.0, "formation_energy_with_spin_orbit_eV_per_atom": -1.135, "band_gap_with_spin_orbit_eV": 0.06, "dimensions_of_bonding": 3, "is_polar": false, "nearest_neighbours_Å": {"Os–Cl": 2.31, "Ag–Cl": 2.39, "Na–Cl": 2.64}, "neighbours": {"Na": "6 Cl (2 at 2.64, 2 at 2.80 and 2 at 2.84 Å) [NaCl₆ octahedron, angles 83 to 98°]", "Ag": "6 Cl (2 at 2.39 and 4 at 2.89 Å, the nearest two 180° apart)", "Os": "6 Cl (4 at 2.31 and 2 at 2.32 Å) [OsCl₆ octahedron]", "Cl1": "1 Ag at 2.39 Å and 2 Na at 2.64 Å", "Cl2": "1 Os at 2.32 Å and 2 Na at 2.80 Å", "Cl3": "1 Os at 2.31 Å, 1 Na at 2.84 Å and 1 Ag at 2.89 Å"}, "shortest_distances_of_other_pairs_Å": {"Na–Na": 3.96}, "lowest_mixture_of_other_formulas": [{"formula": "AgOsCl6", "space_group": "P4_2/m", "share_of_atoms": 0.667, "formation_energy_eV_per_atom": -0.704, "structure_is_by_analogy": true}, {"formula": "NaCl", "space_group": "Fm-3m", "share_of_atoms": 0.333, "formation_energy_eV_per_atom": -2.147, "structure_is_from": "the Materials Project"}], "energy_above_that_mixture_meV_per_atom": 52}, "structure": {"cell": {"a": 5.791, "b": 8.15, "c": 6.169, "beta": 93.08}, "sites": [["Na", "2i", 0, 0.2432, 0], ["Ag", "1g", 0.5, 0, 0.5], ["Os", "1h", 0.5, 0.5, 0.5], ["Cl", "2m", 0.2393, 0, 0.1858], ["Cl", "2n", 0.2678, 0.5, 0.1813], ["Cl", "4o", 0.2755, 0.2949, 0.6392]], "relaxed_in": "r²SCAN+rVV10", "before_relaxation": {"source": "a calculated one from the Alexandria database", "space_group": "P2/m", "cell": {"a": 6.068, "b": 8.471, "c": 6.319, "beta": 96.05}, "sites": [["Na", "2i", 0, 0.2422, 0], ["Ag", "1g", 0.5, 0, 0.5], ["Os", "1h", 0.5, 0.5, 0.5], ["Cl", "2m", 0.235, 0, 0.1885], ["Cl", "2n", 0.2623, 0.5, 0.1822], ["Cl", "4o", 0.2897, 0.3025, 0.6355]]}}, "notes_on_the_results": {"notes": ["Through its 6 Cl, Na shares edges with 2 Na, and corners with 4 Ag and 4 Os. Through its 6 Cl, Ag shares edges with 2 Os, and corners with 8 Na. Through its 6 Cl, Os shares edges with 2 Ag, and corners with 8 Na."], "on_the_method": {"known_error": "On compounds with a large volume per atom in our tests, it missed measured formation enthalpies by 0.06 eV per atom and volumes by 1.7% on average. Its competing phases and elements may have used any of our builds. Put on one zero, their energies agreed within 0.13 meV per atom in nine of ten, but about one magnetic run in fifty ended in another state."}}, "run_times": {"relaxation_and_ground_state": ["The learned potential PET-MAD, first guess at the structure, which DFT may not use (12 atoms): 14 s on 4 vCPUs (Intel Xeon).", "r²SCAN+rVV10 single point, 2 runs (12 atoms): 10 s (96 k-points, light settings) and 13 s (36 k-points, spin-polarised) on 4 vCPUs (AMD EPYC).", "r²SCAN+rVV10 single point, 18 runs (spin-polarised): from 7 s (12 atoms, 96 k-points, light settings) to 52 s (24 atoms, 144 k-points) on 16 vCPUs, summing to 5.3 min.", "r²SCAN+rVV10 relaxation, 2 runs (spin-polarised): 22 s (12 atoms, 126 k-points, 6 steps) and 29 s (24 atoms, 32 k-points, 5 steps) on 16 vCPUs (Intel Xeon).", "r²SCAN+rVV10 single point with band energies, 3 runs (24 atoms, spin-polarised): from 13 s (24 k-points, bands at 10 k-points) to 63 s (144 k-points, bands at 79 k-points) on 16 vCPUs (Intel Xeon), summing to 2.3 min.", "r²SCAN+rVV10+SOC single point with band energies, 2 runs (24 atoms, 24 k-points): 38 s (bands at 10 k-points) and 48 s (with a search for the band edges over many further k-points) on 16 vCPUs (Intel Xeon).", "Together these used 2.7 vCPU-hours."]}}